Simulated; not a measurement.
{"formula": "RbAgHgCl4", "space_group": "P2_1/m", "property": "orbital make-up of the electronic states", "method": {"name": "r²SCAN+rVV10, with Löwdin's projections of the states", "program": "our DFT code", "known_error": "In our tests on 61 crystals, our DFT code and VASP agreed within 0.05 eV on a centre and 1 point on a share nine times in ten, but another choice of orbitals often changes a share by 10 to 60% of itself, and typically moves a centre by 0.1 eV, or by 0.3 for an early metal's d and 0.7 for a metal's p."}, "notes": ["Our DFT code projects the states on free atoms' orbitals, made orthogonal by Löwdin's method, and our own script averages over energy, so counts and shares are approximate.", "A shell's centre is the mean energy of the middle 80% of its filled states, over all its element's atoms, and its marks are the means around their 10% and 90% points. Its count includes its share of the bonds, so a formally empty shell has one too.", "Energies are from the valence-band top, and states are counted down to −12 eV, or −17 for Rb 4p, Hg 5d and Cl 3p. A shell may have gaps between its marks, so its centre is a mean and needn't be a level. Weight in a distant band can pull a mark far out, and the centre too.", "The shares of the highest filled and the lowest empty state are means over any states that are degenerate with them. Those within 0.3 eV can differ, since a flatter band nearby can outweigh that state.", "These states are calculated without spin–orbit coupling, which would split Hg 5d and Rb 4p.", "The remaining notes are on the crystal's structure and ground state.", "r²SCAN+rVV10 puts Cu's and Ag's filled d levels too high, so such a compound's gap is typically 1 to 2 eV too narrow, and can close."], "caution": "Some of these results are doubtful; see the notes after them.", "values": {"filled_shells": {"Rb 4p": {"electrons_per_atom": 6.0, "centre_eV": -9.76, "lower_mark_eV": -9.8, "upper_mark_eV": -9.7}, "Ag 4d": {"electrons_per_atom": 9.9, "centre_eV": -1.96, "lower_mark_eV": -3.5, "upper_mark_eV": -0.5}, "Hg 5d": {"electrons_per_atom": 10.0, "centre_eV": -6.35, "lower_mark_eV": -6.8, "upper_mark_eV": -4.4}, "Cl 3p": {"electrons_per_atom": 5.6, "centre_eV": -2.52, "lower_mark_eV": -4.5, "upper_mark_eV": -1.0}}, "shares_within_0.3_eV_of_the_valence_band_top_percent": {"Cl 3p": 52, "Ag 4d": 46, "the rest": 2}, "shares_within_0.3_eV_of_the_conduction_band_bottom_percent": {"Cl 3p": 30, "Hg 5d": 1, "Ag 4d": 1, "the rest": 68}, "shares_of_the_highest_filled_state_percent": {"Cl 3p": 59, "Ag 4d": 40, "the rest": 1}, "shares_of_the_lowest_empty_state_percent": {"Cl 3p": 26, "Hg 5d": 1, "Ag 4d": 1, "the rest": 72}}, "structure": {"cell": {"a": 6.247, "b": 7.142, "c": 8.868, "beta": 101.77}, "sites": [["Rb", "2e", 0.2143, 0.25, 0.0483], ["Ag", "2e", 0.1083, 0.25, 0.5002], ["Hg", "2e", 0.7233, 0.25, 0.6621], ["Cl", "2e", 0.4883, 0.25, 0.411], ["Cl", "2e", 0.6682, 0.25, 0.9271], ["Cl", "4f", 0.0526, 0.0023, 0.7182]], "relaxed_in": "r²SCAN+rVV10", "starting_structure": "a calculated one from the Alexandria database"}, "ground_state": {"method": "r²SCAN+rVV10", "program": "our DFT code", "energy_above_hull_meV_per_atom": 57, "magnetic_order": "none"}, "notes_on_the_results": {"notes": ["The highest energy at which Rb 4p holds most of the states is −9.66 eV, and the next band begins 2.80 eV above that.", "The rest of the states lies in shells that aren't named, such as most elements' outer s, or in no orbital, as between the atoms. At the conduction-band bottom it is so large that the named shells are a poor description. Most metals' empty p shells aren't projected on, so their neighbours' counts and shares take in part of that weight."]}, "run_times": {"this_property": ["Our DFT code, r²SCAN+rVV10 single point with density of states (14 atoms, 48 k-points, 504-point k-mesh for the density of states): 43 s on 16 vCPUs (Intel Xeon)."]}}